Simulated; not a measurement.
{"formula": "BaAu2SnSe3S", "space_group": "P1", "property": "band gap", "method": {"name": "HSE06, without phonons or spin–orbit coupling, but for the values that name the coupling", "program": "dft", "known_error": "In our tests on 150 semiconductors to which it gave 1 to 4 eV, HSE06 missed the measured gap by 0.3 eV on average, and was up to about 1 eV too narrow in ionic ones."}, "notes": ["The change that spin–orbit coupling makes to the gap is from HSE06 made self-consistent with it.", "Coordinates of k are in the reciprocal axes of the conventional cell."], "values": {"band_gap_eV": 1.33, "gap_type": "indirect", "valence_top_at": "zone-boundary point k = (−0.5, 0.5, 0.5)", "conduction_bottom_at": "Γ", "least_direct_gap_eV": 1.42, "least_direct_gap_at": "zone-boundary point k = (−0.5, 0.5, 0.5)", "band_gap_with_spin_orbit_eV": 1.29, "least_direct_gap_with_spin_orbit_eV": 1.39}, "structure": {"cell": {"a": 6.632, "b": 6.685, "c": 6.706, "alpha": 103.27, "beta": 119.15, "gamma": 106.07}, "sites": [["Ba", "1a", 0, 0, 0], ["Au", "1a", 0.4979, 0.6773, 0.1761], ["Au", "1a", 0.5022, 0.3133, 0.837], ["Sn", "1a", 0.9932, 0.4906, 0.4942], ["Se", "1a", 0.0248, 0.4917, 0.8902], ["Se", "1a", 0.3996, 0.4912, 0.5414], ["Se", "1a", 0.9714, 0.8594, 0.4651], ["S", "1a", 0.6154, 0.1457, 0.1185]], "relaxed_in": "r²SCAN+rVV10", "starting_structure": "a calculated one from the Open Quantum Materials Database"}, "ground_state": {"method": "r²SCAN+rVV10", "program": "dft", "energy_above_hull_meV_per_atom": 27, "band_gap_eV": 0.88, "band_gap_with_spin_orbit_eV": 0.84, "magnetic_order": "none"}, "run_times": {"this_property": ["HSE06 single point with band energies, 2 runs (8 atoms): 21 s (3×3×3 k-mesh, bands at 1 k-point) and 44 s (4×4×4 k-mesh, bands at 2 k-points) on 16 vCPUs (AMD EPYC).", "HSE06+SOC single point with band energies (8 atoms, 3×3×3 k-mesh, bands at 1 k-point): 2.3 min on 16 vCPUs (AMD EPYC).", "Together these used 55 vCPU-minutes."]}}